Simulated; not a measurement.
{"material": "amorphous SiO₂/largely crystalline HfO₂ with an oxide layer of 75% Ce and 25% Sr", "family": "dipole layers between amorphous silica and largely crystalline hafnia", "design": {"dopant": "Sr", "codopant": "Ce", "share": 75}, "added_cations_1e14_per_cm2": {"Ce": 5.44, "Sr": 1.81}, "method": "Learned potentials made this structure. NEP89 quenched the two films, and PET-MAD relaxed them, and then, with every mass set to 25 u, melted the middle of the stack at 5000 K, held it at 3200 K for 4.5 ps, cooled it to 1400 K in 9 ps and then to 100 K, and relaxed it. r²SCAN at 500 eV (PAW, Γ point, dipole correction) then relaxed it for up to 12 steps, towards 0.12 eV/Å. Atoms tagged 0 stayed where the potentials put them, and those tagged 2 moved as one body. The undoped stacks' and crystalline oxides' values were calculated beforehand in the DFT code, with the same PAW files. A threshold shift is the vacuum step of a blank, which is the same stack with a layer of HfO₂, less this stack's.", "check_against_measurements": "This method missed its check: for six elements, differences between mean shifts were 0.32 V off, where 0.25 was allowed and predicting no change gives 0.44. That supports a large change's direction, and not its size. The other quantities are unchecked. No measured shift was compared for Ce. Measured with Sr alone, in other stacks: the most negative of five caps of unknown dose (Kirsch et al., Applied Physics Letters, 2008), whose shifts were 0.25 to 0.6 V in size (Sivasubramani et al., VLSI Symposium 2007).", "limits": "There is no silicon channel, gate metal or fixed charge, and the layer was put at the interface by hand. The potentials have no explicit long-range electrostatics. PET-MAD's energies favour large dipoles more than r²SCAN's do, so it probably exaggerates differences between layers. The slab's free faces can set its gap. The melt's height is fixed by an assumed volume for each oxide, which the added thickness mostly repeats.", "note": "This is one small glass. Its step scatters from glass to glass by 0.6 to 1.2 V, depending on the layer, so only the mean of many is a prediction. A state's shares are as the DFT code divides it among the atoms, and another division would give other shares.", "zero_of_the_shifts": "The blank only adds HfO₂ to HfO₂, which should shift nothing, yet its vacuum step lies 0.26 ± 0.05 V from that of the stack with no layer, for an unknown cause. So the zero of these shifts is unsure by about that much, and those from the blank were mostly more negative than the measured ones.", "threshold_shift_of_all_cells_V": {"mean": -0.599, "standard_error": 0.063, "cells": 122, "mean_from_the_stack_with_no_layer": -0.347}, "r2SCAN": {"vacuum_step_hafnia_less_silica_eV": -0.683, "slab_gap_eV": 1.446, "highest_filled_state_shares": {"Si": 0.0, "O": 0.95, "Hf": 0.04, "Ce": 0.0, "Sr": 0.0}, "lowest_empty_state_shares": {"Si": 0.0, "O": 0.04, "Hf": 0.0, "Ce": 0.96, "Sr": 0.0}, "threshold_shift_V": -0.86, "largest_force_left_eV_per_angstrom": 1.07, "dopants": {"Ce": {"effective_coordination_number": 5.07, "oxygen_bond_angstrom": 2.226, "share_of_its_oxygens_on_Si": 0.5, "share_of_its_oxygens_on_Hf": 0.46}, "Sr": {"effective_coordination_number": 5.49, "oxygen_bond_angstrom": 2.575, "share_of_its_oxygens_on_Si": 0.55, "share_of_its_oxygens_on_Hf": 0.36}}, "Si_O_Si_bridges": 41, "oxygens_on_one_Si": 14, "O_O_bonds": 0}, "structure_from_the_learned_potentials": {"cell_angstrom": [10.5, 10.5, 29.0], "elements": "Si O Si Si Si O O O O Si O O Si O O O O O Si O O Si O O Si Si O Si O Si O O O O Si O O Si O Si O O O Si Si O Si Si Si O Si O O O Si O O O O O O O O Si O O O O O Si O O Hf O Hf O O O O O O Hf O O O Hf Hf O Hf O O Hf Hf Hf O O Hf O Hf O O Hf Hf Hf O Hf O O O Hf O O Hf Hf Hf O O O O O O Hf O O Hf O O O O O O O O O O Hf O O Hf Hf O O O O O O Ce O Ce O Ce O Ce O O O O Ce Sr O O O Sr O Ce O", "tags": "0000100111000100000111001101100111011011100001101100001110011011110010002212121222122121222221112111211221222211221221211221112222211111121111111111111111111111111111", "positions_angstrom": [[8.664, 9.329, 6.158], [10.185, 8.838, 6.097], [7.684, 6.596, 6.011], [7.259, 2.282, 8.437], [6.087, 6.484, 14.31], [2.057, 10.131, 6.079], [5.978, 1.662, 7.643], [0.776, 5.347, 14.524], [5.395, 5.77, 13.035], [2.762, 2.381, 9.018], [9.453, 3.037, 5.164], [3.985, 9.291, 7.554], [4.941, 5.082, 6.184], [2.208, 9.895, 10.419], [10.035, 4.465, 7.413], [1.264, 8.725, 8.143], [8.048, 9.364, 7.678], [1.68, 3.224, 8.21], [7.469, 8.053, 8.478], [6.67, 9.034, 16.398], [3.498, 7.736, 9.863], [3.538, 9.082, 10.913], [6.226, 5.941, 5.668], [8.746, 0.332, 5.548], [5.24, 4.309, 9.132], [4.706, 4.542, 12.186], [8.416, 2.32, 7.322], [9.227, 0.941, 10.293], [4.182, 3.096, 9.141], [5.539, 1.998, 6.097], [4.389, 0.881, 5.827], [10.29, 6.188, 12.306], [10.267, 10.456, 9.512], [7.796, 1.253, 9.547], [3.386, 0.126, 6.868], [2.068, 2.381, 10.515], [0.611, 4.668, 9.923], [2.026, 5.938, 6.032], [8.695, 0.403, 11.694], [1.476, 9.291, 14.663], [6.765, 3.708, 9.014], [6.88, 1.986, 5.175], [7.811, 8.13, 5.41], [4.512, 8.522, 8.855], [0.859, 4.606, 8.327], [9.919, 2.398, 10.464], [0.725, 3.294, 10.837], [1.22, 8.806, 6.521], [10.355, 4.854, 13.27], [5.132, 4.92, 10.623], [9.922, 4.499, 5.784], [8.8, 5.603, 5.389], [1.813, 5.718, 7.632], [5.887, 7.891, 8.337], [10.445, 7.796, 12.259], [0.597, 3.689, 12.376], [0.124, 9.741, 15.445], [4.932, 5.23, 7.788], [3.539, 5.602, 5.566], [0.374, 8.158, 10.722], [3.912, 9.057, 12.438], [0.9, 5.006, 5.268], [4.902, 9.632, 10.076], [0.889, 9.279, 9.656], [7.807, 8.208, 10.039], [9.14, 8.562, 12.768], [4.967, 3.49, 5.873], [1.839, 7.519, 5.778], [1.135, 8.198, 13.393], [8.409, 1.913, 5.75], [7.998, 6.759, 7.626], [3.024, 1.074, 8.112], [6.262, 5.363, 22.31], [7.374, 3.613, 22.02], [4.573, 8.576, 16.468], [10.095, 0.111, 21.822], [8.495, 0.873, 15.132], [7.704, 1.864, 23.834], [6.702, 5.348, 15.3], [4.896, 1.861, 23.786], [10.094, 3.606, 21.818], [3.598, 0.11, 23.409], [3.264, 4.936, 15.486], [2.126, 0.11, 22.017], [7.376, 0.115, 22.02], [9.873, 0.997, 16.483], [1.01, 1.86, 22.299], [5.716, 7.546, 18.046], [1.012, 8.86, 22.301], [2.454, 8.861, 23.831], [2.453, 1.863, 23.825], [8.85, 3.61, 23.407], [1.012, 5.359, 22.3], [7.369, 1.837, 18.581], [6.174, 3.383, 18.019], [0.795, 0.019, 18.054], [6.263, 8.865, 22.308], [6.007, 8.87, 20.183], [7.136, 8.977, 18.385], [6.272, 0.223, 12.9], [4.846, 0.113, 21.826], [2.131, 5.416, 18.555], [9.875, 6.884, 19.71], [8.849, 0.113, 23.408], [7.706, 5.362, 23.836], [1.99, 8.785, 18.508], [10.148, 1.861, 23.778], [4.896, 5.362, 23.784], [2.124, 7.11, 22.018], [6.26, 1.864, 22.309], [1.012, 2.009, 16.073], [0.738, 1.79, 20.114], [3.598, 7.11, 23.41], [3.596, 3.61, 23.409], [10.031, 0.158, 19.704], [10.093, 7.109, 21.818], [4.896, 8.86, 23.781], [3.457, 5.398, 20.017], [2.453, 5.36, 23.83], [0.741, 8.942, 20.16], [6.023, 1.972, 20.217], [8.852, 7.111, 23.409], [7.706, 8.867, 23.835], [8.638, 0.126, 18.038], [10.051, 3.513, 19.553], [0.802, 5.297, 20.207], [4.845, 7.111, 21.825], [10.148, 5.359, 23.775], [4.845, 3.611, 21.826], [2.125, 3.612, 22.013], [10.148, 8.856, 23.777], [3.639, 4.026, 17.939], [0.762, 7.049, 18.258], [0.984, 3.8, 18.128], [9.054, 2.681, 17.589], [4.675, 7.092, 19.727], [8.982, 5.234, 19.095], [7.374, 7.114, 22.025], [4.562, 0.081, 19.71], [4.856, 3.719, 19.662], [3.274, 7.165, 18.021], [5.95, 5.403, 20.158], [4.705, 10.059, 15.152], [8.747, 8.512, 19.484], [3.533, 10.02, 17.784], [2.461, 8.393, 15.633], [7.061, 9.229, 11.796], [8.729, 1.884, 20.026], [2.724, 6.272, 14.054], [4.782, 7.092, 15.128], [4.167, 0.722, 13.703], [3.138, 4.926, 12.433], [8.407, 8.914, 15.024], [8.993, 4.254, 13.838], [4.09, 2.155, 15.837], [6.086, 0.229, 18.379], [6.913, 7.725, 13.717], [2.449, 1.92, 17.509], [9.142, 4.993, 16.226], [3.407, 8.845, 20.002], [3.597, 1.83, 19.432], [8.962, 7.41, 16.081], [7.806, 2.236, 13.13], [2.169, 0.108, 14.042], [5.012, 3.982, 16.086], [5.202, 3.129, 12.822]]}, "structure_after_r2SCAN": {"cell_angstrom": [10.5, 10.5, 29.0], "elements": "Si O Si Si Si O O O O Si O O Si O O O O O Si O O Si O O Si Si O Si O Si O O O O Si O O Si O Si O O O Si Si O Si Si Si O Si O O O Si O O O O O O O O Si O O O O O Si O O Hf O Hf O O O O O O Hf O O O Hf Hf O Hf O O Hf Hf Hf O O Hf O Hf O O Hf Hf Hf O Hf O O O Hf O O Hf Hf Hf O O O O O O Hf O O Hf O O O O O O O O O O Hf O O Hf Hf O O O O O O Ce O Ce O Ce O Ce O O O O Ce Sr O O O Sr O Ce O", "tags": "0000100111000100000111001101100111011011100001101100001110011011110010002212121222122121222221112111211221222211221221211221112222211111121111111111111111111111111111", "positions_angstrom": [[8.664, 9.329, 6.158], [10.185, 8.838, 6.097], [7.684, 6.596, 6.011], [7.259, 2.282, 8.437], [6.057, 7.041, 14.024], [2.057, 10.131, 6.079], [5.978, 1.662, 7.643], [0.752, 5.682, 14.474], [5.631, 6.251, 12.682], [2.766, 2.389, 9.021], [9.453, 3.037, 5.164], [3.985, 9.291, 7.554], [4.941, 5.082, 6.184], [2.191, 9.776, 10.44], [10.035, 4.465, 7.413], [1.264, 8.725, 8.143], [8.048, 9.364, 7.678], [1.68, 3.224, 8.21], [7.469, 8.053, 8.478], [6.689, 9.828, 15.841], [3.436, 7.603, 9.655], [3.374, 8.74, 10.897], [6.226, 5.941, 5.668], [8.746, 0.332, 5.548], [5.249, 4.322, 9.107], [4.815, 4.956, 12.105], [8.416, 2.32, 7.322], [9.3, 1.018, 10.31], [4.191, 3.107, 9.18], [5.539, 1.998, 6.097], [4.389, 0.881, 5.827], [10.366, 6.273, 12.176], [10.346, 10.61, 9.461], [7.838, 1.297, 9.58], [3.386, 0.126, 6.868], [2.083, 2.414, 10.537], [0.64, 4.698, 9.924], [2.026, 5.938, 6.032], [8.768, 0.431, 11.694], [1.478, 9.703, 14.253], [6.768, 3.702, 9.011], [6.88, 1.986, 5.175], [7.811, 8.13, 5.41], [4.512, 8.522, 8.855], [0.859, 4.606, 8.327], [9.923, 2.494, 10.578], [0.771, 3.372, 10.89], [1.22, 8.806, 6.521], [10.419, 5.022, 13.25], [5.209, 5.05, 10.518], [9.922, 4.499, 5.784], [8.8, 5.603, 5.389], [1.813, 5.718, 7.632], [5.887, 7.891, 8.337], [10.315, 7.887, 12.144], [0.704, 3.814, 12.423], [0.15, 10.252, 15.01], [4.932, 5.23, 7.788], [3.539, 5.602, 5.566], [0.176, 8.239, 10.595], [3.547, 8.271, 12.374], [0.9, 5.006, 5.268], [4.779, 9.477, 10.222], [0.853, 9.328, 9.612], [7.758, 8.291, 10.031], [8.96, 8.513, 12.679], [4.967, 3.49, 5.873], [1.839, 7.519, 5.778], [0.961, 8.44, 13.235], [8.409, 1.913, 5.75], [7.998, 6.759, 7.626], [3.024, 1.074, 8.112], [6.575, 5.853, 21.753], [7.686, 4.103, 21.462], [4.712, 9.121, 16.004], [10.408, 0.601, 21.265], [8.583, 1.332, 14.7], [8.017, 2.354, 23.276], [6.825, 6.031, 15.023], [5.208, 2.351, 23.228], [10.407, 4.096, 21.261], [3.91, 0.6, 22.851], [3.372, 5.302, 15.156], [2.438, 0.6, 21.459], [7.688, 0.605, 21.463], [10.079, 1.588, 15.966], [1.323, 2.35, 21.742], [5.949, 8.102, 17.463], [1.325, 9.35, 21.744], [2.766, 9.352, 23.274], [2.766, 2.353, 23.268], [9.163, 4.101, 22.849], [1.325, 5.849, 21.743], [7.618, 2.306, 18.049], [6.45, 3.862, 17.392], [1.006, 0.514, 17.518], [6.576, 9.355, 21.751], [6.307, 9.292, 19.646], [7.492, 9.383, 17.819], [6.033, 0.755, 12.316], [5.159, 0.603, 21.268], [2.403, 5.913, 18.014], [10.138, 7.438, 19.175], [9.162, 0.603, 22.851], [8.019, 5.852, 23.279], [2.203, 9.259, 17.903], [10.46, 2.352, 23.221], [5.209, 5.852, 23.227], [2.437, 7.6, 21.461], [6.572, 2.354, 21.752], [1.335, 2.392, 15.556], [1.038, 2.286, 19.526], [3.911, 7.6, 22.853], [3.908, 4.1, 22.852], [10.241, 0.583, 19.163], [10.406, 7.6, 21.261], [5.209, 9.35, 23.224], [3.738, 5.896, 19.471], [2.766, 5.85, 23.273], [1.053, 9.402, 19.596], [6.36, 2.54, 19.664], [9.165, 7.601, 22.852], [8.019, 9.357, 23.278], [8.886, 0.627, 17.45], [10.318, 3.994, 19.052], [1.078, 5.838, 19.653], [5.158, 7.601, 21.268], [10.461, 5.849, 23.218], [5.158, 4.101, 21.269], [2.438, 4.102, 21.456], [10.461, 9.346, 23.22], [3.906, 4.456, 17.466], [0.983, 7.533, 17.688], [1.258, 4.274, 17.637], [9.326, 3.218, 17.088], [4.95, 7.592, 19.172], [9.24, 5.758, 18.612], [7.687, 7.604, 21.468], [4.848, 0.494, 19.185], [5.158, 4.225, 19.127], [3.516, 7.654, 17.481], [6.252, 5.893, 19.573], [4.588, 10.364, 14.436], [9.057, 9.179, 19.147], [3.774, 10.548, 17.267], [2.422, 8.958, 15.375], [6.918, 9.56, 11.596], [9.017, 2.335, 19.478], [2.671, 6.736, 13.802], [4.697, 7.477, 14.826], [4.068, 1.487, 13.452], [3.246, 5.228, 12.327], [8.472, 9.509, 14.752], [9.023, 4.468, 13.773], [4.264, 2.488, 15.426], [6.397, 0.678, 17.922], [6.696, 8.444, 13.557], [2.592, 2.398, 17.216], [9.082, 5.64, 16.083], [3.682, 9.309, 19.422], [3.916, 2.283, 18.97], [8.755, 8.3, 16.479], [7.838, 2.6, 12.782], [2.16, 0.352, 13.328], [5.177, 4.396, 15.57], [5.33, 3.641, 12.958]]}, "run_times": ["melt and quench of 2 cells with the learned potential PET-MAD, 64 runs (166 atoms): 2,033 to 5,588 s each on 4 vCPUs (AMD EPYC, Intel Xeon).", "r²SCAN relaxation, 128 runs (166 atoms): 487 to 14,001 s each on 16 vCPUs (AMD EPYC, Intel Xeon).", "HSE06 single point, 4 runs (166 atoms): 531 to 1,068 s each on 16 vCPUs (AMD EPYC, Intel Xeon)."]}